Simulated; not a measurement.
{"formula": "Fe3B7O13Cl", "space_group": "R3c", "property": "magnetic ordering temperature, exchange couplings and magnons", "method": {"name": "r²SCAN+U (U = 2.5 eV on Fe) fit to collinear orders' energies, with a classical Monte Carlo", "program": "The DFT code and UppASD 6.0.2", "known_error": "On oxides and fluorides with a U it was mostly too low, and came within a quarter of the measured ordering temperature for 7 of 9 in our first test but only 1 of 11 in a second, where it gave 0.1 to 2 times the measured one, and it was far too high for a ferromagnetic iodide."}, "notes": ["The couplings are from the energies of collinear orders, with the relaxed crystal held. 13 runs were made, in cells of up to 96 atoms. The k-meshes have 12 to 27 points.", "The magnons are from linear spin-wave theory without anisotropy.", "The Curie–Weiss temperature is much rougher than an ordering temperature, and can have the wrong sign where couplings compete.", "A coupling's neighbours are the number of such pairs that an atom of its first site has, on average.", "With the same couplings, quantum spins S would have mean-field and Curie–Weiss temperatures (S + 1)/S times as large as these classical ones.", "With a U the couplings and magnons may still be too strong. Classical spins order too low, which can hide that in the temperature.", "The remaining notes are on the crystal's structure and ground state.", "In our tests on oxides, the gap in r²SCAN with a U missed measured ones by 0.5 eV on average, and was about as often too wide as too narrow.", "r²SCAN+U can choose the wrong magnetic order, or give one to a crystal that really has none."], "values": {"neel_temperature_K": 8.6, "mean_field_temperature_K": 11, "curie_weiss_temperature_K": -9.7, "model_keeps_the_order": true, "magnon_bandwidth_meV": 1.6, "fastest_magnon_speed_km_per_s": 0.73, "mean_spins_with_what_they_induce_μB": {"Fe": 4.0}, "chief_couplings": [{"pair": "Fe–Fe", "distance_Å": 3.83, "neighbours": 2, "spins": "parallel", "J_meV": 0.17}, {"pair": "Fe–Fe", "distance_Å": 4.33, "neighbours": 2, "spins": "opposed", "J_meV": -0.05}, {"pair": "Fe–Fe", "distance_Å": 4.33, "neighbours": 2, "spins": "opposed", "J_meV": 0.03}, {"pair": "Fe–Fe", "distance_Å": 4.81, "neighbours": 2, "spins": "parallel", "J_meV": -0.05}, {"pair": "Fe–Fe", "distance_Å": 6.1, "neighbours": 2, "spins": "opposed", "J_meV": -0.71}, {"pair": "Fe–Fe", "distance_Å": 6.1, "neighbours": 2, "spins": "opposed", "J_meV": -0.37}, {"pair": "Fe–Fe", "distance_Å": 6.1, "neighbours": 2, "spins": "opposed", "J_meV": -0.26}]}, "measured": ["Measured: Néel temperature 11.5 K."], "structure": {"cell": {"a": 8.639, "c": 21.053}, "sites": [["Fe", "18b", 0.0381, 0.5184, 0], ["B", "6a", 0, 0, 0.1094], ["B", "18b", 0.0051, 0.501, 0.2558], ["B", "18b", 0.0997, 0.2023, 0.4773], ["O", "6a", 0, 0, 0.493], ["O", "18b", 0.0009, 0.1591, 0.612], ["O", "18b", 0.0231, 0.2246, 0.9185], ["O", "18b", 0.0303, 0.4443, 0.6943], ["O", "18b", 0.0752, 0.3786, 0.1354], ["Cl", "6a", 0, 0, 0.2738]], "relaxed_in": "r²SCAN+U (U = 2.5 eV on Fe)", "starting_structure": "a measured one from the Crystallography Open Database"}, "ground_state": {"method": "r²SCAN+U", "program": "dft", "energy_above_hull_meV_per_atom": 0, "magnetic_order": "antiferromagnetic"}, "notes_on_the_results": {"notes": ["They are fitted to E = −Σ J e·e over pairs of unit vectors, so a positive J favours parallel spins. There are 7 couplings, out to 6.1 Å, which take in those of longer bonds. The fit misses the energies by 0.01 meV per spin, where those energies span 2.9 meV per spin.", "All of one atom's couplings add up to: Fe +2.96 meV. In such a sum each counts as positive where it favours this order. In the model, parallel spins lie 2.7 meV per spin above this order, with the structure held.", "In the model this order is stable against every small turn, so no spiral, canting or other order lies lower."]}, "run_times": {"this_property": ["r²SCAN+U single point, 13 runs (spin-polarised): from 16 s (48 atoms, 3×3×3 k-mesh) to 68 s (96 atoms, 15 k-points) on 16 vCPUs (AMD EPYC), summing to 9.7 min.", "UppASD, classical Heisenberg Monte Carlo temperature scan with the model's ground state and spin waves (6 spins and 42 couplings per cell, supercells of some thousands of spins): 20 s on 16 vCPUs (AMD EPYC).", "Together these used 2.7 vCPU-hours."]}}